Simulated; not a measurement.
{"formula": "Bi2FeSnO6", "space_group": "P2_1/c", "property": "refractive index and optical absorption", "method": {"name": "r²SCAN+U by independent particles, moved to HSE06's gap, without excitons, local fields, phonons or spin–orbit coupling", "program": "dft", "known_error": "We have no test on magnets, and in our tests on 54 other crystals with direct gaps over 1.2 eV, it missed the refractive index measured below the gap by 3% on average."}, "notes": ["In a magnet one shift for all transitions is crude, and those within an ion's own shell, which colour many such crystals, are missing. If p, d or f levels of Bi form a band edge, spin–orbit coupling mixes them, which can brighten a weak or forbidden transition, though not one that parity forbids, and can shrink the spread between polarisations.", "The onsets share the error of HSE06's gap. In our tests on 44 magnetic insulators of 3d metals, HSE06 missed the measured gap, mostly an edge of absorption, by 0.7 eV on average, and was usually too wide.", "Coordinates of k are in the reciprocal axes of the conventional cell.", "The remaining notes are on the crystal's structure and ground state.", "In our tests on oxides, the gap in r²SCAN with a U missed measured ones by 0.5 eV on average, and was about as often too wide as too narrow.", "With spin–orbit coupling a gap in r²SCAN+U is usually too narrow, so it needn't be nearer the real one than the gap without.", "r²SCAN+U can choose the wrong magnetic order, or give one to a crystal that really has none."], "caution": "Some of these results are doubtful; see the notes after them.", "values": {"refractive_index_at_long_wavelengths": 2.39, "electronic_permittivity": 5.71, "refractive_index_at_589_nm": 2.5, "refractive_index_at_589_nm_by_polarisation": {"along b": 2.46, "at 17° from c": 2.51, "at 17° from a": 2.53}, "birefringence_at_long_wavelengths": 0.055, "birefringence_at_589_nm": 0.06, "abbe_number": 16, "onset_of_direct_absorption_at_1_per_μm_eV": 3.3, "onset_above_band_gap_eV": 0.37, "onset_of_direct_absorption_at_10_per_μm_eV": 3.97, "direct_absorption_at_589_nm_per_μm": 0, "efficiency_of_an_ideal_solar_cell_0.5_μm_thick_by_direct_absorption_percent": 2.1}, "structure": {"cell": {"a": 5.539, "b": 6.016, "c": 9.507, "beta": 124.6}, "sites": [["Bi", "4e", 0.2384, 0.0469, 0.7502], ["Fe", "2a", 0, 0, 0], ["Sn", "2d", 0.5, 0, 0.5], ["O", "4e", 0.1348, 0.1723, 0.453], ["O", "4e", 0.279, 0.7004, 0.4451], ["O", "4e", 0.3681, 0.0389, 0.2476]], "relaxed_in": "r²SCAN+U (U = 2.5 eV on Fe)", "starting_structure": "a calculated one from the Alexandria database"}, "ground_state": {"method": "r²SCAN+U", "program": "dft", "energy_above_hull_meV_per_atom": 63, "magnetic_order": "antiferromagnetic"}, "notes_on_the_results": {"notes": ["Every transition is moved up by 0.38 eV, which makes the least direct gap 3.05 eV, as in HSE06. The band gap in HSE06 is 2.94 eV, and without phonons nothing is absorbed between the two.", "The transition across r²SCAN+U's least direct gap, at a point near k = (0.24, 0.01, 0.03), is forbidden or nearly so: its Kane energy 2|p|²/m is under 0.01 eV. The first transition at that point whose mean Kane energy is 1 eV or more lies 1.93 eV higher.", "Some polarisation reaches 1 per μm at 3.16 eV, and at 3.75 eV all of them do, a spread of 0.59 eV. The first polarisation lies along b and the last nearly perpendicular to the ab plane, 90° apart. In between, the strongest absorption falls back to 1.5 per μm, at 3.65 eV.", "Up to 10 eV, the mean ε₂, smoothed by 0.1 eV, has a peak of 8.3 at 5.8 eV.", "Sunlight (AM1.5G) offers 2.2 mA/cm² above the band gap of 2.94 eV, of which a film 500 nm thick on a mirror, with no reflection at its front, absorbs 0.9 by direct transitions. With only the radiative loss of a perfect absorber with that gap, a film's efficiency would be 2.1%.", "Spin–orbit coupling, which is left out, narrows the band gap by an estimated 0.46 eV, and may move the onsets by as much. The Abbe number would be lower, with the edge so near to blue light. A solar cell's efficiency could be far from this one."]}, "run_times": {"this_property": ["HSE06 single point with band energies, 2 runs (20 atoms, 36 k-points, bands at 9 k-points, spin-polarised): 91 s to 1.9 min each on 16 vCPUs (AMD EPYC).", "PBEsol+U single point, 2 runs (20 atoms, 12 k-points, spin-polarised): 9 to 12 s each on 4 vCPUs (AMD EPYC).", "PBEsol+U search for the lowest filling of the orbitals (20 atoms, 12 k-points, spin-polarised, light settings): 20 s on 4 vCPUs (AMD EPYC).", "r²SCAN+U single point with independent-particle optics (20 atoms, 144 k-points, 36-point k-mesh for the optics, 164 bands, k·p interpolation between the k-points, spin-polarised): 92 s on 16 vCPUs (AMD EPYC).", "r²SCAN+U single point with independent-particle optics (20 atoms, 144 k-points, 1 k-point for the optics, 41 empty bands, spin-polarised): 90 s on 16 vCPUs (AMD EPYC).", "Together these used 1.8 vCPU-hours."]}}